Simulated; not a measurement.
{"formula": "CaNi9Si2", "space_group": "I4_1/amd", "property": "electric field gradients and quadrupole couplings", "method": {"name": "r²SCAN", "program": "our DFT code", "known_error": "In our tests on 74 crystals, 83 quadrupole couplings of various elements lay typically 10% from the measured ones, and within 25% four times in five, though small ones can be far off."}, "notes": ["The gradients are for atoms at rest. Vzz is the tensor's principal value of largest size. A coupling is the size of eQVzz/h, for the isotope's tabulated quadrupole moment Q (Stone, IAEA, INDC(NDS)-0833, 2021). A site's number counts its element's sites in the structure's order."], "caution": "Some of these results are doubtful; see the notes after them.", "values": {"sites": {"Ca": {"Vzz_1e21_V_per_m2": 0.42, "asymmetry": 0.0, "Vzz_axis": "along c (towards a neighbouring Ni)", "isotope": "43Ca", "quadrupole_coupling_size_MHz": 0.41, "highest_NQR_line_MHz": 0.088}, "Ni1": {"Vzz_1e21_V_per_m2": 0.5, "asymmetry": 0.0, "isotope": "61Ni", "quadrupole_coupling_size_MHz": 1.95, "highest_NQR_line_MHz": 0.975}, "Ni2": {"Vzz_1e21_V_per_m2": -2.02, "asymmetry": 0.92, "isotope": "61Ni", "quadrupole_coupling_size_MHz": 7.92, "highest_NQR_line_MHz": 4.49}, "Si": {"Vzz_1e21_V_per_m2": 2.67, "asymmetry": 0.04}}}, "structure": {"origin_choice": 2, "cell": {"a": 9.682, "c": 6.128}, "sites": [["Ca", "4a", 0, 0.75, 0.125], ["Ni", "4b", 0, 0.25, 0.375], ["Ni", "32i", 0.1245, 0.0469, 0.1866], ["Si", "8d", 0, 0, 0.5]], "relaxed_in": "r²SCAN", "starting_structure": "a calculated one from the Open Quantum Materials Database"}, "ground_state": {"method": "r²SCAN", "program": "our DFT code", "energy_above_hull_meV_per_atom": 0, "magnetic_order": "none"}, "notes_on_the_results": {"notes": ["The gradient at Ni1 and Ni2 is less sure than the known error says. In our repeats of gradients over 0.3 × 10²¹ V/m² that passed our other checks, our DFT code's and VASP's sizes differed by over a quarter at 17 of 48 sites of Ni and 12 of 44 of Ir, against 4% of all others.", "At Ni1, Ni2 and Si, a coarser mesh of k-points may change the gradient by up to a quarter, or by 0.04 × 10²¹ V/m² where it is small.", "Where the asymmetry is near 1, Vzz's sign and axis say little."]}, "run_times": {"this_property": ["Our DFT code, r²SCAN single point with electric field gradients, 2 runs (24 atoms): 26 s (320 k-points) and 54 s (768 k-points) on 16 vCPUs (Intel Xeon)."]}}